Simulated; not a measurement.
{"formula": "Sr2In", "space_group": "Pnma", "property": "optical response and colour of a metal", "method": {"name": "r²SCAN", "program": "dft", "known_error": "In our tests on 21 metals, its reflectance near 633 nm missed the measured one by 4 percentage points in the median, but by 19 to 28 in copper, TiN and AuAl₂, and in an earlier test by 38 in VN."}, "notes": ["The spectrum is that of independent particles, without local fields or spin–orbit coupling. The free electrons' damping isn't calculated, but taken as 0.1 eV. The transitions between bands are smeared by 0.1 eV, and their lifetimes, which would smooth peaks and dips, are left out.", "A reflectance is a flat surface's at normal incidence, and the colour is that of its mirror reflection in daylight. They and ε are means over polarisations. The film is free-standing and has that mean ε, and the sunlight is AM1.5G. The sphere is far smaller than the wavelength, and a value for a range is a mean over photon energy.", "The lowest plasmon is taken as the first energy at which ε₁ rises through zero with an ε₂ under 2, or under 5 if that zero is sharp. The strongest peak of energy loss can lie far higher. Over 8 eV ε₁ often grazes zero, so the plasmon can be many eV wide, and another zero could have counted. Its energy hasn't been tested against measurement."], "caution": "The crystal's structure or ground state is in some doubt; see the notes after the results.", "structure": {"cell": {"a": 7.939, "b": 5.639, "c": 10.555}, "sites": [["Sr", "4c", 0.0292, 0.25, 0.1889], ["Sr", "4c", 0.1618, 0.25, 0.5693], ["In", "4c", 0.2342, 0.25, 0.8884]], "relaxed_in": "r²SCAN", "starting_structure": "a calculated one from the Alexandria database"}, "values": {"unscreened_plasma_energy_of_free_electrons_eV": 1.57, "least_unscreened_plasma_energy_over_polarisations_eV": 1.27, "polarisation_of_plasmon_and_onset": "along b", "lowest_plasmon_eV": 9.6, "interband_onset_eV": null, "reflectance_percent": {"450 nm": 49, "550 nm": 58, "633 nm": 54, "650 nm": 53}, "permittivity_at_633_nm": {"ε1": -3.1, "ε2": 16}, "interband_ε2": {"0.5 eV": 41, "0.75 eV": 27, "1 eV": 18, "1.25 eV": 22, "1.5 eV": 22, "2 eV": 15, "3 eV": 5.3, "5 eV": 3.4}, "plasmonic_quality_−ε1/ε2_at_633_nm": 0.2, "colour_CIELAB": {"L*": 80, "a*": -6, "b*": 7, "C*": 9}, "sunlight_absorbed_by_an_opaque_piece_percent": 47, "daylight_through_a_10_nm_film_percent": 35, "width_of_hyperbolic_range_eV": 0.0, "absorption_of_a_small_sphere_in_water_um2_per_um3": {"400 to 700 nm": 32, "700 to 1350 nm": 6.9}, "mean_interband_ε2_from_800_to_2500_nm": 24}, "ground_state": {"method": "r²SCAN", "program": "dft", "energy_above_hull_meV_per_atom": 7, "magnetic_order": "none"}, "notes_on_the_results": {"notes": ["The free electrons' plasma energy is 1.57 eV (1.4 along a, 2.0 along b and 1.3 along c). The plasmon is given for light polarised along b, where the crystal conducts best. That polarisation's ε₁ first rises through zero at 0.93 eV, but with an ε₂ of 14 that is too damped to count as a plasmon. The lowest zero that is sharp, or has little loss, is the plasmon at 9.60 eV.", "Up to 8 eV, the mean ε₂ of the transitions between bands has a local peak of 3.9 at 5.1 eV. For light polarised along b, the ε₂ of the transitions between bands is already over 1 at 0.3 eV, the lowest energy that is looked at, so no onset is given. A clear window, in which it stays under 1 just above the plasmon, is looked for only where the plasmon lies under 5 eV.", "At 633 nm, by axis, ε is −1.1 + 19i along a, 0.26 + 13i along b and −8.3 + 15i along c. Depending on the polarisation, it reflects 54% along a, 46% along b and 62% along c, a contrast of 17 points by the unrounded values.", "Between 0.5 and 5 eV, a small sphere of it in water absorbs with its most prominent peak at 4.60 eV, where its cross-section for each volume is 100 μm² per μm³ and ε is −2.1 + 3.4i for the polarisation that absorbs most. The sphere's plasmon needs ε₁ near −3.5 and a small ε₂.", "From 0.3 eV, the lowest energy that is looked at, to 1.04 eV, ε₁ is negative for one polarisation and positive for another, and that is the widest of several such stretches. But to count as hyperbolic it has to be larger in size than ε₂ in both, and no such range is 0.05 eV wide. Within that stretch it comes nearest at 0.52 eV, where ε is 11 + 44i along a, −8.3 + 29i along b and 2.1 + 54i along c.", "The remaining notes are on the crystal's structure and ground state.", "Learned potentials relaxed some other structures of this formula and put them higher, and DFT didn't calculate them, so one may still be lower."]}, "run_times": {"this_property": ["r²SCAN single point with independent-particle optics (12 atoms, 120 k-points, 60-point k-mesh for the optics, 232 bands, k·p interpolation between the k-points): 2.5 min on 4 vCPUs (AMD EPYC)."]}}